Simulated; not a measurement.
{"film": "Mo", "face": "Mo(321)", "precursor": "MoH2Cp2", "co_reactants": ["NH3"], "abbreviations": {"CpH": "cyclopentadiene, C5H6", "Cp": "cyclopentadienyl, C5H5"}, "about": "A calculated cycle of thermal atomic layer deposition (ALD), in growth on one face of the film itself, so it says nothing of nucleation on another material. Its values are calculated, and use a measurement only where they say so. The precursor and the process may never have been tried, and volatility wasn't calculated. * marks an adsorbed species, (g) a gas and (s) a solid. Formulas show which atoms are joined, and no multiple bonds.", "caveat": "In rev-vdW-DF2's tests of this slab with Cl, CO and an adatom, a finer k-mesh than the energies' moved an energy of adsorption by up to 0.02 eV (0.9%), a wider cell (where the site was the same) by 0.010 eV (0.5%), and more held layers by 0.007 eV (0.4%), where the percentages are of those energies' mean size.", "series": ["Thermal ALD on Mo(321) with NH3, in which the metal's precursor changes", "Thermal ALD on Mo(321) from MoH2Cp2, in which the co-reactant changes", "Thermal ALD from MoH2Cp2 and NH3, in which the film or its face changes"], "conditions": "MoH2Cp2 at 10 Pa for 2 s, then NH3 at 100 Pa for 10 s, each followed by 5 s in vacuum.", "method": {"slab": "The slab was cut from the crystal at rev-vdW-DF2's lattice (a = 3.149 Å), and is 8.2 Å thick, with its lowest 45% of atoms held. It has narrow (110) terraces, between close-packed steps.", "dft": "Plane-wave PAW DFT in our DFT code. Each adsorbed fragment and each step was calculated alone on a slab about 11 to 14 Å wide. Learned potentials proposed poses and paths, and rev-vdW-DF2 gave the structures and the adsorbates' harmonic vibrations. r²SCAN+rVV10, optB88-vdW and RPBE are single points on those. optB88-vdW is close kin to rev-vdW-DF2, so their agreement shows little. RPBE has no dispersion, and can leave a molecule unbound on those structures, which acts as a false barrier to its landing, so its kinetics means little for bulky precursors.", "network": "The steps were listed by rule: the loss of each ligand, the scissions of small fragments, chosen transfers of H and of ligands, and the ways to volatile products. A step outside that list may be faster. A metal complex or silane that any of our cycles doses is taken only in the pose in which it lands, even where a step makes it on the face. Some have a form that is lower by 0.2 to about 2 eV, so such a step can be far too slow. A larger ligand breaks down only by the one or two routes that a rough search with the learned potential PET-MAD found easiest, and takes H in one order. That choice matters: for one Ru precursor, adding other cycles' carbon fragments cut the growth 7 to 600 times, and the precursor's own deposition thousands of times.", "rates": "Harmonic transition-state theory, on the adsorbates' own modes less a saddle's lowest, with those under 50 cm⁻¹ raised to that, and ideal gases with their full entropy. There's no tunnelling, and equivalent paths count once. Diffusion and a molecule's landing in its adsorbed state are assumed to have no barrier. An atom joins or leaves a solid, with no barrier, as a bare adatom. On a flat face a lone one usually lies well above the solid, so the last ligand may leave more easily at a real step or island. A metal atom can also do so with one of the face's O, as at a kink, and in a further run with one halogen. Either can give etching, which may or may not be real. Where DFT's layers of a compound film's own elements, or of Al or Zn, gather into islands, atoms also pass straight between those and the solids, which can speed etching as well as growth, though a step's values are a lone adatom's. Other atoms first have to leave theirs.", "simulation": "Our own mean-field rate equations, with 15 sites a nm² and nothing fitted to measurements, ran from the clean face for up to 100 cycles. Residues can go on building up for thousands, so even a growth that isn't marked as still changing may later fall, or stop. By-products never return, one with a metal, Si or B but no C or H leaves no faster than its vapour pressure in that functional allows (where it isn't also a reactant, and the calculated solids and 100 Pa of O2 can make it up; RPBE's is often many powers of ten above the others', and can give false etching), and the face keeps its structure. In a cycle, residues stay on top and block the face, and a solid that their chemical potentials favour is only noted. The precursor was also run by itself, on the steps that all its cycles on this face share, and once more with its metal's carbides, nitrides, oxides and phosphides free to grow and one atomic layer of the film within reach. Any carbon of its own can also become graphite, with no barrier, in a third such run, and in no other. In those three its own O, and its N except on a nitride, are crowded as its other fragments are. No other solid has a surface of its own, so the model can miss the growth of an oxide that ends a real window. The cycles ended sooner only where they repeated exactly, or were very slow to integrate. Any others are marked as still changing if their deposit varied by over 5% plus 0.005 atoms a nm² in the last 30, unless they swing. A swing's mean can depend on the time steps. Bare foreign adatoms that are under 1e-20 a site name no solid, unless the face also holds islands of them, or bare carbon chains.", "crowding": "A fragment's binding weakens as in DFT's layers of it, or of one with the same two or more atoms other than H, and steeply beyond the densest, which a small cell can make too sharp for a large ligand. Any other, and NH3, is raised by the layer's spreading pressure times its van der Waals footprint, and if it's volatile by at most its binding. Any attraction in DFT's layers is left out, unless single atoms gather into islands. A gas with a calculated vapour pressure counts as volatile above 1e-4 Pa, a sharp switch that can itself start or stop the growth. Only this cycle's own layers lend their curves, so another cycle on this face may crowd the same fragment differently. A molecule that may lie on top of the layer takes almost no room, so one that evaporates slowly can pile up past a layer. A metal complex's saddle is raised as its reactants are, and any other by the mean of its two sides. There are no hydrogen bonds between unlike species, so NH3 and H2O are hindered too much. In 5678 of our rev-vdW-DF2 calculations of a fragment or a saddle in a layer of another, made after this rule was chosen, the mean rise was 0.52 eV, and 0.80 eV by this rule, whose mean error was 0.50 eV (77% of the rises' mean size). 40% of those layers were of O, CO, Cl or F, and 75% on pure metals. A full layer can jam, since a step's products need their whole size in it, which can give a false lack of growth. Growth can be very sensitive to those sizes: making one residue 7% smaller cut one cycle's a hundredfold, and giving fragments that differ only in H their own sizes, in place of one, moved some onsets by over 200 K, in several functionals alike. The model also assumes that H crowds only H, that bare metal atoms crowd only each other, that a co-reactant's own O, N, halogen, Si, B, Al or Zn species crowd only each other (but for O beside a halide or oxide precursor), and that all the rest crowd each other. In DFT's layers those groups do crowd each other. The assumption stands in for a real layer's defects and for reactions on top of it, so the groups' amounts can add up to more than a real face holds. One further run has a single group. Where a layer was calculated in two cells, and its lone fragment binds more strongly in the wider one than in the narrower, that gain is left out, as is any smaller repulsion."}, "checks_against_measurements": ["This model missed our pass mark against published processes (70% of each outcome right, and temperatures within 50 K, better than guessing their median and 75% in order). So did an earlier version, whose cases guided its changes. It ran at its own doses, on flat faces, and is fitted to no case, but wasn't built blind to any. Growth counted, self-limited or not, at any temperature that the paper tried, unless one foreign solid stayed favoured. The figures are rev-vdW-DF2's. Its new cases are too few for a pass. Of 6 processes that grew the metal, it grew it in 3, but all of those are just old cases with one more dose. In 6 that grew an oxide or a nitride, it grew no metal, but nothing else either. For 7 precursors, its temperatures of decomposition were a mean 219 K from the published ones (42% of the absolute temperature; +162 K with its sign), or 120 K (23%; +40 K) if their carbon can become graphite, against 85 K for guessing their median. Many of the published ones are only upper bounds, and one is disputed. On the old cases, which are no test of the changes, it grew the metal in 19 of the 24 that did (RPBE in 4, and rev-vdW-DF2 in 2 if every adsorbate crowds every other), and wrongly in 3 of the 11 that didn't. It was off by 78 K (16%; +58 K) in 18 lowest reported temperatures of growth, against 47 K for guessing, and by 267 K (50%; +255 K) in 8 of decomposition, or 126 K (24%; +37 K) with graphite, against 86 K. Temperatures outside 50 to 650 °C count as those ends, and without graphite 9 of the 15 precursors didn't decompose below 650 °C. Most of the processes that grew the metal burn the ligands of Ru, Rh or Ir, and none confirms the model's growth from a chloride, or of a silicide or an aluminide.", "Against the tabulated enthalpies of 26 whole reactions of 12 precursors (halides, carbonyls and RuO₄), for each molecule of precursor, the mean absolute error was 1.57 eV (47% of the mean size) in rev-vdW-DF2, 1.59 (47%) in r²SCAN+rVV10, 1.94 (57%) in optB88-vdW and 1.76 (52%) in RPBE. Every one was too far uphill in every method, so the methods' spread doesn't show this error. VASP repeated three of them in all but RPBE, and was a further 0.05 to 0.36 eV uphill (2% to 13% of the error). In rev-vdW-DF2, 93 differences between them of over 0.3 eV (5.1 on average) were 15% off, and 95% had the right sign. So rev-vdW-DF2 missed our pass mark (0.5 eV and 15%). For 3 that burn two precursors' ligands, the mean absolute error was 5.53 eV (8.9% of the mean size) in rev-vdW-DF2, 4.46 (7.1%) in r²SCAN+rVV10, 5.67 (9.1%) in optB88-vdW and 4.88 (7.8%) in RPBE. So rev-vdW-DF2 missed our pass mark (the same).", "Against 15 barriers of small molecules on Ru, Rh, Ir and NiAl, derived from measurements (three are those of functionals that match molecular beams, one of them RPBE), the mean absolute error was 0.41 eV (46% of the mean size) in rev-vdW-DF2, 0.50 (55%) in r²SCAN+rVV10, 0.35 (39%) in optB88-vdW and 0.16 (18%) in RPBE. On average rev-vdW-DF2 put the 7 from the gas 0.56 eV (77%) too low, the 5 splittings on the surface 0.29 eV (31%) too low and the 3 recombinations 0.28 eV (22%) too high. In rev-vdW-DF2, 29 differences between them of over 0.2 eV (0.87 on average) were 58% off, and 86% had the right sign. So rev-vdW-DF2 missed our pass mark (0.2 eV and 25%, with differences under 50% off and 85% right in sign). RPBE met it. Trends between faces are barely tested. No measured case had a halogen, a precursor or a large ligand, or was on Mo or a silicide.", "Against 9 binding energies of H, O and small molecules on Ru, Rh and Ir, derived from measurements, the mean absolute error was 0.33 eV (29% of the mean size) in rev-vdW-DF2, 0.49 (43%) in r²SCAN+rVV10, 0.33 (29%) in optB88-vdW and 0.29 (25%) in RPBE. In rev-vdW-DF2, all of them were too strong. RPBE's error is mostly that of NH₃ and two alkanes, which it binds too weakly or not at all. In rev-vdW-DF2, 7 differences between them of over 0.2 eV (0.61 on average) were 25% off, and 100% had the right sign. So rev-vdW-DF2 missed our pass mark (0.2 eV and 25%, with differences under 50% off and 85% right in sign). Trends between faces are barely tested. No measured case had a halogen, a precursor or a large ligand, or was on Mo or a compound."], "this_network": {"fragments": 56, "steps": {"with a saddle": 81, "with no saddle on their lowest proposed path": 1, "with an estimated top": 3, "left out for want of a value": 1}, "layers": 13, "left_out": ["MoH2Cp2* + H* → MoHCp2* + H2*"]}, "how_steps_are_given": "Each functional's list is the reaction energy and the barrier (electronic, in eV), and log10 of the rate constant per second at 200, 300 and 400 °C. All are for the bare face, and count from reactants that lie apart, so crowding changes them. A rate is the constant times each reactant's coverage, and a landing's is for one site at its dose's pressure. The bonds and the prefactor are rev-vdW-DF2's, and the prefactor goes with the electronic barrier at 300 °C. The lists of fastest steps rank only scissions, chosen transfers and desorption, and not additions or most other reverse steps, which may be faster.", "cycle": {"simulation": "rev-vdW-DF2's at 575 °C", "outcome": "self-limited growth, with solid C favoured", "its last cycle's balance for each Mo atom, to two figures, without traces but with side reactions, which an endless supply of gas can make huge": "MoH2Cp2(g) + 66000 NH3(g) → Mo(s) + 9.9 HCN(g) + 99000 H2(g) + 33000 N2(g)", "route": "One closed route along that cycle's net flows, for one unit of Mo. Others run beside it, so its net reaction needn't be the balance.", "net": {"reaction": "MoH2Cp2(g) + 10 NH3(g) → Mo(s) + 10 HCN(g) + 16 H2(g)", "electronic energy, and free energy at 200, 300 and 400 °C with each gas at 1 bar, in eV": {"rev-vdW-DF2": [20.32, 7.1, 5.08, 3.02], "r²SCAN+rVV10": [22.68, 9.47, 7.44, 5.38], "optB88-vdW": [19.19, 5.97, 3.95, 1.89], "RPBE": [18.89, 5.67, 3.65, 1.59]}, "agreement": "The functionals agree on the sign at 300 °C, where they differ by up to 3.79 eV, or 75% of its mean size.", "by_other_methods": {"about": "Enthalpy at 298 K, partly from measurement. The gases and the solid's free atoms are in each method, in Gaussians, with rev-vdW-DF2's vibrations. The atoms condense by their elements' measured enthalpies of sublimation (CRC Handbook, 2000), and a compound forms from its elements in rev-vdW-DF2. It has no spin–orbit coupling, whose lowering of a heavy atom would put deposition further downhill. No rate or simulation uses it. Against the tabulated enthalpies of 12 reductions of gaseous halides and oxides by H₂, the mean absolute error was 0.46 eV (20% of the mean size) in ωB97M-V, 0.55 (23%) in ωB97M(2) and 0.35 (15%) in CCSD(T). So ωB97M-V missed our pass mark (0.5 eV and 15%). On the 26 reactions by which the slabs' methods were checked, the mean absolute error was 0.72 eV (21% of the mean size) in ωB97M-V, 0.85 (25%) in ωB97M(2) and 0.32 (9.4%) in CCSD(T). On the 3 that burn ligands, the mean absolute error was 1.68 eV (2.7% of the mean size) in ωB97M-V, 1.68 (2.7%) in ωB97M(2) and 0.32 (2.1%) in CCSD(T) (on the 1 that gave a value). No scored case had Rh or Ir.", "enthalpy_at_25_°C_eV": {"CCSD(T)": 15.52, "ωB97M-V": 16.64, "ωB97M(2)": 16.35}}}, "doses": [{"dose": "MoH2Cp2", "sum": "MoH2Cp2(g) → Mo(s) + 6 H2(g) + 4 C2* + 2 C*", "steps": [{"step": "MoH2Cp2(g) → MoH2Cp2*", "rev-vdW-DF2": [-4.55, 0.0, 3.7, 3.7, 3.7], "r²SCAN+rVV10": [-5.07, 0.0, 3.7, 3.7, 3.7], "optB88-vdW": [-4.32, 0.0, 3.7, 3.7, 3.7], "RPBE": [-2.2, 0.0, 3.7, 3.7, 3.7]}, {"step": "MoH2Cp2* → MoH2(Cp)* + (Cp)*", "rev-vdW-DF2": [-1.69, 0.01, 12.4, 12.5, 12.5], "r²SCAN+rVV10": [-1.85, 0.0, 12.5, 12.6, 12.6], "optB88-vdW": [-1.55, 0.0, 12.8, 12.8, 12.7], "RPBE": [-1.5, 0.0, 13.0, 13.0, 12.9], "bonds_at_the_saddle": "Mo–C 2.85 Å", "log10_prefactor": 12.6}, {"step": "MoH2(Cp)* → MoH(Cp)* + H*", "rev-vdW-DF2": [-0.13, 0.26, 10.7, 11.1, 11.5], "r²SCAN+rVV10": [-0.17, 0.28, 10.4, 10.9, 11.3], "optB88-vdW": [-0.17, 0.26, 10.6, 11.1, 11.4], "RPBE": [-0.21, 0.26, 10.6, 11.1, 11.4], "bonds_at_the_saddle": "Mo–H 3.14 Å", "log10_prefactor": 13.4}, {"step": "MoH(Cp)* → Mo(Cp)* + H*", "rev-vdW-DF2": [-0.07, 0.18, 12.0, 12.2, 12.4], "r²SCAN+rVV10": [-0.07, 0.18, 11.9, 12.2, 12.4], "optB88-vdW": [-0.09, 0.18, 12.0, 12.2, 12.4], "RPBE": [-0.11, 0.16, 12.2, 12.4, 12.6], "bonds_at_the_saddle": "Mo–H 2.37 Å", "log10_prefactor": 13.8}, {"step": "Mo(Cp)* → Mo(cyclo[CCHCHCHCH])* + H*", "rev-vdW-DF2": [-0.52, 0.48, 9.5, 10.2, 10.7], "r²SCAN+rVV10": [-0.58, 0.54, 8.8, 9.7, 10.2], "optB88-vdW": [-0.55, 0.51, 9.2, 9.9, 10.5], "RPBE": [-0.54, 0.54, 8.9, 9.7, 10.3], "bonds_at_the_saddle": "C–H 1.61 Å", "log10_prefactor": 14.4}, {"step": "Mo(cyclo[CCHCHCHCH])* → Mo* + cyclo[CCHCHCHCH]*", "rev-vdW-DF2": [0.09, 0.52, 6.5, 7.6, 8.4], "r²SCAN+rVV10": [0.08, 0.54, 6.3, 7.5, 8.3], "optB88-vdW": [-0.08, 0.36, 8.2, 9.0, 9.6], "RPBE": [-0.39, 0.11, 10.9, 11.3, 11.5], "bonds_at_the_saddle": "Mo–C 2.69 Å", "log10_prefactor": 12.2}, {"step": "(Cp)* → cyclo[CCHCHCHCH]* + H*", "rev-vdW-DF2": [-0.28, 0.66, 6.9, 8.0, 8.7], "r²SCAN+rVV10": [-0.35, 0.7, 6.6, 7.7, 8.4], "optB88-vdW": [-0.29, 0.69, 6.7, 7.7, 8.5], "RPBE": [-0.28, 0.68, 6.7, 7.8, 8.6], "bonds_at_the_saddle": "C–H 1.63 Å", "log10_prefactor": 13.8}, {"step": "cyclo[CCHCHCHCH]* → CHCHCHCHC*", "times": "2", "rev-vdW-DF2": [-0.5, 1.06, 3.4, 5.1, 6.3], "r²SCAN+rVV10": [-0.57, 1.11, 2.9, 4.7, 6.0], "optB88-vdW": [-0.32, 1.24, 1.4, 3.5, 4.9], "RPBE": [0.07, 1.59, -2.3, 0.4, 2.3], "bonds_at_the_saddle": "C–C 1.92 Å", "log10_prefactor": 14.4}, {"step": "CHCHCHCHC* → CHCHC* + C2H2*", "times": "2", "rev-vdW-DF2": [-0.55, 0.79, 5.2, 6.6, 7.6], "r²SCAN+rVV10": [-0.65, 0.81, 5.0, 6.4, 7.4], "optB88-vdW": [-0.61, 0.78, 5.3, 6.7, 7.6], "RPBE": [-0.88, 0.73, 5.9, 7.2, 8.1], "bonds_at_the_saddle": "C–C 1.94 Å", "log10_prefactor": 13.6}, {"step": "CHCHC* → CHC* + CH*", "times": "2", "rev-vdW-DF2": [-0.34, 0.89, 4.5, 6.1, 7.2], "r²SCAN+rVV10": [-0.42, 0.95, 3.9, 5.5, 6.7], "optB88-vdW": [-0.24, 1.05, 2.9, 4.7, 6.0], "RPBE": [-0.14, 1.14, 2.0, 3.9, 5.4], "bonds_at_the_saddle": "C–C 1.87 Å", "log10_prefactor": 13.9}, {"step": "C2H2* → CHC* + H*", "times": "2", "rev-vdW-DF2": [-0.31, 0.71, 7.3, 8.4, 9.2], "r²SCAN+rVV10": [-0.37, 0.75, 6.9, 8.1, 8.9], "optB88-vdW": [-0.28, 0.79, 6.4, 7.7, 8.6], "RPBE": [-0.19, 0.89, 5.4, 6.8, 7.9], "bonds_at_the_saddle": "C–H 1.55 Å", "log10_prefactor": 14.6}, {"step": "CHC* → C2* + H*", "times": "4", "rev-vdW-DF2": [-0.21, 0.73, 6.6, 7.7, 8.6], "r²SCAN+rVV10": [-0.31, 0.73, 6.5, 7.7, 8.5], "optB88-vdW": [-0.24, 0.76, 6.2, 7.4, 8.3], "RPBE": [-0.24, 0.77, 6.1, 7.3, 8.2], "bonds_at_the_saddle": "C–H 1.43 Å", "log10_prefactor": 14.1}, {"step": "CH* → C* + H*", "times": "2", "rev-vdW-DF2": [-0.18, 0.76, 6.0, 7.2, 8.1], "r²SCAN+rVV10": [-0.26, 0.78, 5.8, 7.1, 8.0], "optB88-vdW": [-0.19, 0.8, 5.6, 6.9, 7.9], "RPBE": [-0.2, 0.76, 6.0, 7.2, 8.1], "bonds_at_the_saddle": "C–H 1.55 Å", "log10_prefactor": 13.9}, {"step": "2 H* → H2*", "times": "6", "rev-vdW-DF2": [1.09, 1.13, 1.6, 3.8, 5.3], "r²SCAN+rVV10": [1.22, 1.23, 0.1, 2.6, 4.3], "optB88-vdW": [1.1, 1.15, 1.4, 3.6, 5.1], "RPBE": [1.1, 1.13, 1.5, 3.7, 5.2], "bonds_at_the_saddle": "H–H 1.11 Å", "log10_prefactor": 13.7}, {"step": "H2* → H2(g)", "times": "6", "rev-vdW-DF2": [0.44, 0.44, 10.3, 11.0, 11.5], "r²SCAN+rVV10": [0.57, 0.57, 8.9, 9.9, 10.5], "optB88-vdW": [0.41, 0.41, 10.6, 11.3, 11.8], "RPBE": [0.27, 0.27, 12.1, 12.5, 12.8], "log10_prefactor": 14.9}, {"step": "Mo* → Mo(s)", "reaction_energy_eV": {"rev-vdW-DF2": -0.52, "r²SCAN+rVV10": -0.58, "optB88-vdW": -0.5, "RPBE": -0.5}}]}, {"dose": "NH3", "sum": "10 NH3(g) + 4 C2* + 2 C* → 10 HCN(g) + 10 H2(g)", "steps": [{"step": "NH3(g) → NH3*", "times": "10", "rev-vdW-DF2": [-1.19, 0.0, 5.3, 5.2, 5.2], "r²SCAN+rVV10": [-1.3, 0.0, 5.3, 5.2, 5.2], "optB88-vdW": [-1.19, 0.0, 5.3, 5.2, 5.2], "RPBE": [-0.76, 0.0, 5.3, 5.2, 5.2]}, {"step": "C2* → 2 C*", "times": "4", "rev-vdW-DF2": [0.3, 1.63, -3.6, -0.7, 1.4], "r²SCAN+rVV10": [0.34, 1.74, -4.8, -1.6, 0.6], "optB88-vdW": [0.32, 1.66, -3.9, -0.9, 1.2], "RPBE": [0.36, 1.64, -3.7, -0.7, 1.4], "bonds_at_the_saddle": "C–C 1.97 Å", "log10_prefactor": 13.6}, {"step": "NH3* → NH2* + H*", "times": "10", "rev-vdW-DF2": [-1.3, 0.65, 6.8, 7.7, 8.4], "r²SCAN+rVV10": [-1.47, 0.62, 7.0, 7.9, 8.5], "optB88-vdW": [-1.31, 0.68, 6.4, 7.4, 8.1], "RPBE": [-1.24, 0.74, 5.8, 6.9, 7.6], "bonds_at_the_saddle": "N–H 1.37 Å", "log10_prefactor": 13.4}, {"step": "NH2* → NH* + H*", "times": "10", "rev-vdW-DF2": [-0.4, 1.03, 3.7, 5.3, 6.4], "r²SCAN+rVV10": [-0.48, 1.09, 3.0, 4.7, 5.9], "optB88-vdW": [-0.38, 1.11, 2.7, 4.5, 5.8], "RPBE": [-0.27, 1.25, 1.3, 3.4, 4.8], "bonds_at_the_saddle": "N–H 1.34 Å", "log10_prefactor": 14.3}, {"step": "NH* → H* + N*", "times": "10", "rev-vdW-DF2": [-0.26, 0.97, 4.3, 5.8, 6.9], "r²SCAN+rVV10": [-0.31, 1.05, 3.4, 5.1, 6.3], "optB88-vdW": [-0.27, 1.03, 3.6, 5.3, 6.5], "RPBE": [-0.29, 1.04, 3.6, 5.2, 6.4], "bonds_at_the_saddle": "N–H 1.43 Å", "log10_prefactor": 14.4}, {"step": "C* + N* → CN*", "times": "10", "rev-vdW-DF2": [0.22, 1.32, -1.1, 1.4, 3.1], "r²SCAN+rVV10": [0.23, 1.45, -2.4, 0.3, 2.2], "optB88-vdW": [0.23, 1.33, -1.1, 1.4, 3.1], "RPBE": [0.24, 1.38, -1.7, 0.9, 2.7], "bonds_at_the_saddle": "C–N 2.05 Å", "log10_prefactor": 13.0}, {"step": "CN* + H* → HCN*", "times": "10", "rev-vdW-DF2": [0.42, 0.97, 2.9, 4.7, 5.9], "r²SCAN+rVV10": [0.51, 1.06, 1.9, 3.9, 5.2], "optB88-vdW": [0.43, 1.03, 2.2, 4.1, 5.4], "RPBE": [0.35, 1.03, 2.2, 4.1, 5.4], "bonds_at_the_saddle": "C–H 1.46 Å", "log10_prefactor": 13.2}, {"step": "HCN* → HCN(g)", "times": "10", "rev-vdW-DF2": [3.2, 3.2, -16.6, -10.7, -6.6], "r²SCAN+rVV10": [3.5, 3.5, -19.8, -13.4, -8.9], "optB88-vdW": [3.05, 3.05, -15.0, -9.4, -5.5], "RPBE": [2.45, 2.45, -8.6, -4.1, -1.0], "log10_prefactor": 17.4}, {"step": "2 H* → H2*", "times": "10", "values": "as above"}, {"step": "H2* → H2(g)", "times": "10", "values": "as above"}]}]}, "competing_reactions": {"fastest_steps_of_each_reactant_and_ligand": {"MoH2Cp2*": [{"step": "MoH2Cp2* → MoHCp2* + H*", "rev-vdW-DF2": [-1.11, 0.08, 12.9, 12.9, 12.9], "r²SCAN+rVV10": [-1.23, 0.06, 13.0, 13.0, 13.0], "optB88-vdW": [-1.01, 0.16, 11.9, 12.1, 12.2], "RPBE": [-0.83, 0.1, 12.6, 12.6, 12.7], "bonds_at_the_saddle": "Mo–H 2.17 Å", "log10_prefactor": 13.5}, {"step": "MoH2Cp2* → MoH2(Cp)* + (Cp)*", "values": "as above"}, {"step": "MoH2Cp2* → MoH2(cyclo[CCHCHCHCH])(Cp)* + H*", "rev-vdW-DF2": [-1.48, 0.39, 9.5, 9.9, 10.2], "r²SCAN+rVV10": [-1.65, 0.44, 9.0, 9.5, 9.8], "optB88-vdW": [-1.28, 0.57, 7.5, 8.3, 8.8], "RPBE": [-0.88, 0.81, 5.0, 6.2, 7.0], "bonds_at_the_saddle": "C–H 1.58 Å", "log10_prefactor": 13.3}, {"step": "MoH2Cp2* → MoH2Cp2(g)", "rev-vdW-DF2": [4.55, 4.55, -32.3, -23.6, -17.6], "r²SCAN+rVV10": [5.07, 5.07, -37.7, -28.1, -21.4], "optB88-vdW": [4.32, 4.32, -29.7, -21.5, -15.8], "RPBE": [2.2, 2.2, -7.2, -2.9, 0.0], "log10_prefactor": 16.4}], "NH3*": [{"step": "NH3* + N* → NH2* + NH*", "rev-vdW-DF2": [-1.04, 0.44, 8.8, 9.3, 9.7], "r²SCAN+rVV10": [-1.16, 0.51, 8.0, 8.6, 9.1], "optB88-vdW": [-1.04, 0.46, 8.6, 9.1, 9.6], "RPBE": [-0.95, 0.64, 6.7, 7.6, 8.2], "bonds_at_the_saddle": "N–H 1.26 Å, N–H 1.36 Å", "log10_prefactor": 13.2}, {"step": "NH3* → NH2* + H*", "values": "as above"}, {"step": "NH3* → NH3(g)", "rev-vdW-DF2": [1.19, 1.19, 3.4, 5.4, 6.7], "r²SCAN+rVV10": [1.3, 1.3, 2.2, 4.4, 5.9], "optB88-vdW": [1.19, 1.19, 3.4, 5.3, 6.7], "RPBE": [0.76, 0.76, 7.9, 9.1, 9.9], "log10_prefactor": 15.8}], "(Cp)*": [{"step": "(Cp)* → cyclo[CCHCHCHCH]* + H*", "values": "as above"}]}, "the_precursor_alone": {"about": "One dose and purge of the precursor on the clean face at 400 °C, in rev-vdW-DF2's simulation.", "gases_given_off_less_taken_up_per_nm2": {"H2(g)": 7.7, "MoH2Cp2(g)": -1.3}, "left_on_each_nm2": {"C2*": 5.4, "C*": 2.0}, "one_of_its_routes": "MoH2Cp2(g) → Mo(s) + 6 H2(g) + 4 C2* + 2 C*", "steps": [{"step": "MoH2Cp2(g) → MoH2Cp2*", "values": "as above"}, {"step": "MoH2Cp2* → MoHCp2* + H*", "values": "as above"}, {"step": "MoHCp2* → MoCp2* + H*", "rev-vdW-DF2": [-0.3, 0.05, 12.5, 12.5, 12.6], "r²SCAN+rVV10": [-0.4, 0.05, 12.5, 12.5, 12.6], "optB88-vdW": [-0.3, 0.04, 12.6, 12.6, 12.6], "RPBE": [-0.33, 0.03, 12.6, 12.6, 12.7], "bonds_at_the_saddle": "Mo–H 2.43 Å", "log10_prefactor": 12.9}, {"step": "MoCp2* → Mo(Cp)* + (Cp)*", "rev-vdW-DF2": [-0.48, 0.27, 10.6, 11.0, 11.3], "r²SCAN+rVV10": [-0.46, 0.29, 10.4, 10.8, 11.2], "optB88-vdW": [-0.51, 0.29, 10.3, 10.8, 11.1], "RPBE": [-0.66, 0.31, 10.2, 10.7, 11.0], "bonds_at_the_saddle": "Mo–C 3.16 Å", "log10_prefactor": 13.4}, {"step": "Mo(Cp)* → Mo(cyclo[CCHCHCHCH])* + H*", "values": "as above"}, {"step": "Mo(cyclo[CCHCHCHCH])* → Mo* + cyclo[CCHCHCHCH]*", "values": "as above"}, {"step": "(Cp)* → cyclo[CCHCHCHCH]* + H*", "values": "as above"}, {"step": "cyclo[CCHCHCHCH]* → CHCHCHCHC*", "times": "2", "values": "as above"}, {"step": "CHCHCHCHC* → CHCHC* + C2H2*", "times": "2", "values": "as above"}, {"step": "CHCHC* → CHC* + CH*", "times": "2", "values": "as above"}, {"step": "C2H2* → CHC* + H*", "times": "2", "values": "as above"}, {"step": "CHC* → C2* + H*", "times": "4", "values": "as above"}, {"step": "CH* → C* + H*", "times": "2", "values": "as above"}, {"step": "2 H* → H2*", "times": "6", "values": "as above"}, {"step": "H2* → H2(g)", "times": "6", "values": "as above"}, {"step": "Mo* → Mo(s)", "values": "as above"}]}, "by_thermodynamics": {"about": "Each reactant's most favourable overall reaction by itself or with the film, whatever its rate, among the calculated solids and this network's gases, by rev-vdW-DF2's free energy at 300 °C.", "MoH2Cp2": {"reaction": "19 Mo(s) + MoH2Cp2(g) → 10 Mo2C(s) + 6 H2(g)", "electronic energy, and free energy at 200, 300 and 400 °C with each gas at 1 bar, in eV": {"rev-vdW-DF2": [-7.08, -11.15, -11.71, -12.3], "r²SCAN+rVV10": [-6.01, -10.07, -10.64, -11.23], "optB88-vdW": [-6.64, -10.7, -11.27, -11.86], "RPBE": [-4.25, -8.32, -8.88, -9.47]}, "agreement": "The functionals agree on the sign at 300 °C, where they differ by up to 2.83 eV, or 27% of its mean size."}, "NH3": {"reaction": "2 Mo(s) + NH3(g) → Mo2N(s) + 3/2 H2(g)", "electronic energy, and free energy at 200, 300 and 400 °C with each gas at 1 bar, in eV": {"rev-vdW-DF2": [-0.29, -0.78, -0.82, -0.86], "r²SCAN+rVV10": [-0.12, -0.61, -0.64, -0.69], "optB88-vdW": [-0.35, -0.84, -0.88, -0.92], "RPBE": [0.37, -0.12, -0.16, -0.2]}, "agreement": "The functionals agree on the sign at 300 °C, where they differ by up to 0.72 eV, or 115% of its mean size."}}, "decomposition_in_the_gas": {"method": "Single points in Gaussian bases in our DFT code, on PBE0-D3(BJ) structures, for the single steps that a search with the learned potential OrbMol-v2 found likeliest. Saddles have transition-state theory's rates, and bonds that break without one a ceiling, from rejoining at every collision. The rates are for 10 Pa of the vapour in 100 Pa of N2, and are forward ones alone, so less is lost where the products rejoin. Surfaces, chains and routes of several steps aren't counted, and can be far faster. Against 5 measured rates of silanes' and aluminium alkyls' eliminations at high pressure, the rates were off by a mean factor of 18.1 in ωB97M-V, 19.8 in PBE0-D3(BJ) and 86.0 in r²SCAN-D4. As free-energy barriers, in ωB97M-V, 8 differences between them of over 0.2 eV (0.68 on average) were 29% off, and 100% had the right sign. So ωB97M-V missed our pass mark (tenfold, with differences under 50% off and 85% right in sign). No transition metal's rate was checked, nor the slowing at low pressure. These rates aren't in the simulation.", "MoH2Cp2": {"fastest_at_400_°C": "MoH2Cp2 → MoCp2 + H2", "doubts": ["Some of these results are doubtful; see the notes after them."], "log10 of a ceiling on the calculated channels' forward rate per second at 200, 300 and 400 °C": {"ωB97M-V": [-1.3, 1.6, 3.7], "PBE0-D3(BJ)": [-1.9, 1.2, 3.3], "r²SCAN-D4": [-2.4, 0.8, 3.0], "ωB97M(2)": [-4.0, -0.6, 1.8]}, "notes_on_the_results": {"doubts": ["The fastest channel, MoH2Cp2 → MoCp2 + H2, needs a change of spin, so its real rate may be lower by many powers of ten.", "CCSD(T)'s barrier of MoH2Cp2 → MoCp2 + H2 isn't given, as its restricted orbitals can't hold opposed spins."]}}, "NH3": {"fastest_at_400_°C": "NH3 → NH2 + H", "log10 of a ceiling on the calculated channels' forward rate per second at 200, 300 and 400 °C": {"ωB97M-V": [-38.2, -29.6, -23.6], "PBE0-D3(BJ)": [-36.8, -28.6, -22.7], "r²SCAN-D4": [-36.3, -28.1, -22.3], "ωB97M(2)": [-38.4, -29.8, -23.8], "CCSD(T)": [-37.9, -29.4, -23.5]}}}}, "simulated_growth": {"about": "Simulated every 25 °C. Growth is the metal's atoms a nm² in the last cycle, and counts from 0.15. It's unlimited, as in chemical vapour deposition, if it's over 30 or if a dose of the precursor by itself still deposits over a quarter as much after 200 to 1,900 s of it, on the shared steps, which lack any traps or routes that this cycle's add. That deposit may then still be changing, by tenfold or more. What one reactant deposits otherwise is named at about that share, and etching is a net loss of the metal. Such rates assume an endless supply of gas. Self-limited growth needn't be saturated, since the cycle may clear the residues that stop a reactant by itself. A window is where growth is self-limited, the metal's share of the deposit is within 9 at.% of the film's, the precursor doesn't go on depositing with its residues, and no foreign solid is named. One is named only if it's favoured at the end of every dose (in unlimited growth, of the precursor's), among the elements and the incomplete set of compounds, nearly all binary, that were calculated. The face also has to hold over one atom a nm² of each of its foreign elements, even if only in whole ligands, so a solid may be favoured within a window too. Of several, the one that gains most for each of its atoms is named, though another may be more stable. All four functionals put every checked deposition from a halide, a carbonyl or RuO4 too far uphill, by about half of its enthalpy's mean size, so a lack of growth, or etching, may be false even where they agree.", "doubt": "In the model all sites are alike, and each fragment and top has the best place that was found, so on this face every site can act as the step's edge, and the terraces have no paths of their own. As the precursor lands, a ligand already lets go of much of its hold on the metal, so its binding includes that, and its first barriers aren't those of the whole molecule. Whether a search finds such a form is partly chance, and can make similar precursors' binding differ by over 2 eV. The precursor's carbon has no sink in the model's main runs, so any that stays shuts the face, and limits the growth by assumption. A lack of deposition by the precursor alone, or a window's upper end, is therefore no sign that it's stable. In the other limit, if its carbon can also become graphite with no barrier, which may be too easy, the precursor alone first goes on depositing at 150 °C in rev-vdW-DF2. Only bare C atoms and chains become graphite, so any other fragments can jam the face, and delay that by over 100 K. Near or below the simulated amounts of C* and N*, DFT's layers rebuild the face or react, so their saturation is unsure, and a real face may go on reacting.", "rev-vdW-DF2": {"outcomes": {"50 °C": "no growth of Mo, with solid MoC favoured", "75 to 550 °C": "no growth of Mo, with solid C favoured", "575 to 600 °C": "self-limited growth, with solid C favoured", "625 to 650 °C": "self-limited growth, with solid MoC favoured"}, "°C": [100, 150, 200, 250, 300, 350, 400], "Mo in a cycle": [0, 0, 0, 0, 0, 0, 0.0055], "Mo from the precursor alone, with no sink for its carbon": [0, 0, 0, 0, 0, 0, 0], "Mo from the precursor alone, if its residues can form solids, and its carbon graphite, with no barrier": [0, 3.0, 3.3, 12, 180, 140000, 130000], "C left in broken ligands by its first dose": [15, 16, 16, 16, 15, 13, 13], "at_400_°C_where_the_cycles_give_no_growth": {"left_on_each_nm2": {"N*": 7.5, "C2*": 5.5, "C*": 2.0}, "most_limiting_step": "HCN* → HCN(g), in the dose and purge of NH3. Its barrier on the bare face is 3.20 eV. Made ten times faster both ways, it raises the growth a few cycles later from 0.0055 to 0.036, the most of 18 tried that pile up no residue. Over the last 20 of 200 more cycles the mean growth is 0.036 with that haste, and 0.0055 without."}}, "r²SCAN+rVV10": {"outcomes": {"50 °C": "no growth of Mo, with solid MoC favoured", "75 to 575 °C": "no growth of Mo, with solid C favoured", "600 to 650 °C": "self-limited growth, with solid C favoured"}, "°C": [100, 150, 200, 250, 300, 350, 400], "Mo in a cycle": [0, 0, 0, 0, 0, 0, 0], "Mo from the precursor alone, with no sink for its carbon": [0, 0, 0, 0, 0, 0, 0], "Mo from the precursor alone, if its residues can form solids, and its carbon graphite, with no barrier": [0, 0, 3.0, 3.3, 10, 110, 1100], "C left in broken ligands by its first dose": [15, 16, 16, 16, 15, 14, 13], "at_400_°C_where_the_cycles_give_no_growth": {"left_on_each_nm2": {"N*": 7.7, "C2*": 6.4, "C*": 0.67}, "most_limiting_step": "HCN* → HCN(g), in the dose and purge of NH3. Its barrier on the bare face is 3.50 eV. Made ten times faster both ways, it raises the growth a few cycles later from 0.0036 to 0.023, the most of 17 tried that pile up no residue. Over the last 20 of 200 more cycles the mean growth is 0.023 with that haste, and 0.0036 without."}}, "optB88-vdW": {"outcomes": {"50 to 75 °C": "no growth of Mo, with solid MoC favoured", "100 to 550 °C": "no growth of Mo, with solid C favoured", "575 to 625 °C": "self-limited growth, with solid C favoured", "650 °C": "self-limited growth, with solid MoC favoured"}, "°C": [100, 150, 200, 250, 300, 350, 400], "Mo in a cycle": [0, 0, 0, 0, 0, 0, 0.0075], "Mo from the precursor alone, with no sink for its carbon": [0.021, 0, 0, 0, 0, 0, 0], "Mo from the precursor alone, if its residues can form solids, and its carbon graphite, with no barrier": [0.0068, 0, 3.0, 3.6, 17, 210, 2000], "still_changing_in_the_last_cycle": "100 °C", "C left in broken ligands by its first dose": [10, 16, 16, 16, 16, 16, 15], "at_400_°C_where_the_cycles_give_no_growth": {"left_on_each_nm2": {"N*": 7.4, "C2*": 5.4, "C*": 1.9}, "most_limiting_step": "HCN* → HCN(g), in the dose and purge of NH3. Its barrier on the bare face is 3.05 eV. Made ten times faster both ways, it raises the growth a few cycles later from 0.0075 to 0.046, the most of 21 tried that pile up no residue. Over the last 20 of 200 more cycles the mean growth is 0.046 with that haste, and 0.0075 without."}}, "RPBE": {"outcomes": {"50 °C": "no growth of Mo", "75 to 150 °C": "no growth of Mo, with solid Mo2C favoured", "175 to 475 °C": "no growth of Mo, with solid C favoured", "500 to 650 °C": "no growth of Mo, with solid Mo2C favoured"}, "°C": [100, 150, 200, 250, 300, 350, 400], "Mo in a cycle": [0, 0, 0, 0, 0, 0, 0], "Mo from the precursor alone, with no sink for its carbon": [0, 0, 0, 0, 0, 0, 0], "Mo from the precursor alone, if its residues can form solids, and its carbon graphite, with no barrier": [0, 0, 0.043, 1.0, 6.6, 67, 500], "C left in broken ligands by its first dose": [12, 12, 13, 12, 12, 12, 12], "at_400_°C_where_the_cycles_give_no_growth": {"left_on_each_nm2": {"N*": 5.4, "C2*": 3.5, "C*": 3.3}, "most_limiting_step": "HCN* → HCN(g), in the dose and purge of NH3. Its barrier on the bare face is 2.45 eV. Made ten times faster both ways, it raises the growth a few cycles later from 6.6e-06 to 0.0011, the most of 26 tried that pile up no residue. Over the last 20 of 200 more cycles the mean growth is 0.0016 with that haste, and 0.00025 without."}}, "rev-vdW-DF2, if every adsorbate crowds every other": {"50 to 100 °C": "no growth of Mo, with solid MoC favoured", "125 to 650 °C": "no growth of Mo, with solid C favoured"}}, "one_simulated_cycle": {"about": "Cycle 3 of rev-vdW-DF2's simulation at 575 °C, on each nm². Only the largest amounts are given.", "doses": [{"dose": "MoH2Cp2", "gases_given_off_less_taken_up": {"H2(g)": 1.0, "MoH2Cp2(g)": -0.17, "N2(g)": 0.0094}, "left_after_its_purge": {"N*": 5.4, "C2*": 5.2, "C*": 2.4}}, {"dose": "NH3", "gases_given_off_less_taken_up": {"H2(g)": 17000, "NH3(g)": -11000, "N2(g)": 5700, "HCN(g)": 1.7}, "left_after_its_purge": {"N*": 5.5, "C*": 4.0, "C2*": 3.5}}]}, "simulated_window_up_to_400_°C": {"rev-vdW-DF2": "none", "r²SCAN+rVV10": "none", "optB88-vdW": "none", "RPBE": "none", "agreement": "No functional has one.", "rev-vdW-DF2, if every adsorbate crowds every other": "none", "rev-vdW-DF2, if the steps whose tops weren't found have no barrier": "none"}}